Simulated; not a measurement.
{"formula": "HfN", "space_group": "Fm-3m", "property": "dilute substitutional solute", "of": {"solute": "Se"}, "method": {"name": "r²SCAN supercell, relaxed in a fixed cell and corrected for its strain", "program": "dft", "known_error": "In pure non-magnetic metals, plain r²SCAN missed 22 measured heats of solution by 0.13 eV on average and up to 0.5, 32 changes of volume by 0.6 Å³ and up to 3.8, with transition metals' the worst, and 18 bindings with a vacancy by 0.07 eV and up to 0.2, and all three heats at saturation were 0.3 to 0.7 eV too high; no compound was checked."}, "notes": ["One atom of Se took the place of one of N or Hf in a supercell of 54 atoms that repeats every 9.6 Å, and the atoms were relaxed in the fixed cell. Each of two unlike sites was calculated.", "No site between the atoms was calculated. Each relaxation kept its starting symmetry, so a lower form with less would have been missed. Zero-point motion and the entropy of vibrations are left out.", "The values leave out spin–orbit coupling.", "The remaining notes are on the crystal's structure and ground state.", "A real form can lie above another if it is made at high pressure or temperature. DFT can also misrank two forms, as r²SCAN puts rutile above anatase, and hcp Co above bcc."], "caution": "Some of these results are doubtful; see the notes after them.", "structure": {"cell": {"a": 4.525}, "sites": [["Hf", "4a", 0, 0, 0], ["N", "4b", 0.5, 0.5, 0.5]], "relaxed_in": "r²SCAN", "starting_structure": "a measured one from the Crystallography Open Database"}, "values": {"replaces": "N", "heat_of_solution_from_its_element_eV": 1.96, "chemical_potential_of_the_replaced_atom_for_that_heat_from_its_element_eV": -3.23, "heat_of_solution_at_saturation_eV": 4.1, "change_of_volume_Å3_per_solute_atom": 15.6}, "ground_state": {"method": "r²SCAN", "program": "dft", "energy_above_hull_meV_per_atom": 39, "magnetic_order": "none"}, "notes_on_the_results": {"notes": ["Its heat of solution on N is 1.96 eV, counted from trigonal Se (space group P3_121). That is for the growth of the host that favours the solute most, with a chemical potential, counted from the element at 0 K, of −3.23 eV for N, in equilibrium with solid Hf₃N₂ from the Materials Project. It would be 4.57 eV on Hf, in the growth that favours each. So those differences aren't site preferences. In a growth in which the host is poorest in N, the Se prefers the site of N to that of Hf by 3.24 eV. In a growth in which the host is poorest in Hf, the Se prefers the site of N to that of Hf by 1.98 eV. At saturation the heat on N is 4.10 eV, with chemical potentials, counted from the elements at 0 K, of −2.14 eV for Se and −3.23 eV for N, in equilibrium with solid HfSe (structure by analogy). That heat depends on how stable solid HfSe really is, for which only a predicted structure was used. The higher that is, the less dissolves.", "Relaxing moves the nearest atoms: 6 Hf by 0.23 Å outwards on average. By the cell's stress and the host's bulk modulus, each atom of Se would swell the crystal by 15.6 Å³, or 135% of a mean atom's volume. For the fixed cell's strain, 0.22 eV has been taken off its energy there. For so large a misfit, larger cells changed the heats by up to 0.2 eV in our tests. No moment was put on the solute.", "The remaining notes are on the crystal's structure and ground state.", "The crystal lies 39 meV per atom above another structure of this formula, one from OQMD in space group P6_3/mmc."]}, "run_times": {"this_property": ["Choice of a supercell: 3 s on 16 vCPUs (AMD EPYC).", "r²SCAN single point, 3 runs (2 atoms, 18×18×18 k-mesh): 5 to 7 s each on 4 vCPUs (AMD EPYC), summing to 17 s.", "r²SCAN single point, 2 runs (54 atoms, 6×6×6 k-mesh): 30 to 70 s each on 16 vCPUs.", "r²SCAN relaxation in a fixed cell, 4 runs (54 atoms, 3×3×3 k-mesh): from 15 s (4 steps) to 32 s (13 steps) on 16 vCPUs (AMD EPYC), summing to 92 s.", "Together these used 53 vCPU-minutes.", "Its runs, timed or not, include those on the perfect crystal, but not any shared ones behind its elements' energies and its competing phases."]}}